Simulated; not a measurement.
{"material": "amorphous Zr₆₇B₂₂Nb₁₁", "nominal_atomic_percent": {"B": 22.0, "Nb": 11.0, "Zr": 67.0}, "how_its_cells_were_made": "The learned potential PET-MAD-S 1.6 cooled 6 melts of about 100 atoms (starting temperature 3900 to 4400 K) at 110 to 120 K/ps, with its pressure corrected to DFT's, to 45% of their starting temperature, and then to 300 K in a few ps. VASP, in r²SCAN at one k-point, without spin, then relaxed each glass's atoms and volume at 0 K. So fast a quench leaves more disorder than a real glass has, and the composition may really crystallise or unmix.", "cell": "Number 3 of 6. One cell's values scatter about the glass's.", "atoms_in_the_cell": {"B": 21, "Nb": 11, "Zr": 65}, "structure": {"method": "A learned potential's quench, relaxed in r²SCAN by VASP.", "cubic_cell_side_angstrom": 12.217, "positions_angstrom": {"B": [[1.7, 4.67, 1.42], [0.06, 7.93, 10.7], [7.84, 12.05, 5.88], [11.36, 8.85, 1.79], [7.77, 4.73, 10.27], [10.12, 6.58, 4.71], [10.93, 0.96, 2.7], [1.86, 7.78, 10.88], [11.16, 6.53, 10.83], [4.59, 4.21, 6.38], [6.0, 2.69, 2.96], [7.35, 6.86, 6.89], [4.11, 4.93, 4.84], [11.83, 5.6, 7.2], [0.21, 4.91, 2.28], [1.69, 1.02, 4.68], [11.12, 6.76, 6.12], [8.8, 10.85, 6.52], [3.36, 1.58, 9.33], [5.35, 5.89, 0.91], [1.16, 2.74, 5.29]], "Nb": [[5.68, 1.54, 1.15], [11.0, 7.54, 8.52], [9.47, 11.62, 4.37], [9.3, 4.29, 4.13], [5.08, 9.93, 3.05], [11.19, 10.24, 6.46], [11.88, 4.87, 4.75], [10.58, 3.27, 2.14], [4.95, 6.55, 6.24], [1.39, 10.88, 5.74], [1.14, 2.78, 9.75]], "Zr": [[10.3, 6.37, 2.35], [9.22, 8.34, 6.26], [4.37, 10.88, 0.45], [1.02, 9.77, 0.18], [0.2, 0.0, 8.14], [10.26, 4.53, 9.49], [11.95, 8.27, 4.16], [1.2, 7.43, 6.53], [6.81, 9.84, 5.27], [7.26, 11.21, 1.66], [2.12, 12.14, 10.58], [7.24, 4.58, 1.91], [9.24, 9.12, 3.13], [6.27, 0.61, 4.24], [2.08, 5.98, 3.58], [10.21, 11.26, 1.18], [3.74, 3.96, 9.05], [9.75, 0.47, 7.79], [6.01, 6.61, 10.91], [3.04, 5.43, 11.63], [6.76, 11.66, 7.95], [7.61, 6.8, 4.4], [4.15, 4.14, 2.17], [3.76, 8.98, 5.98], [2.14, 4.65, 6.48], [9.08, 9.89, 8.76], [2.44, 9.31, 3.05], [0.59, 6.95, 0.72], [3.65, 11.34, 8.14], [8.37, 12.13, 10.98], [8.46, 1.66, 2.77], [3.51, 7.06, 8.82], [5.73, 3.78, 11.43], [2.18, 1.58, 7.12], [0.26, 0.85, 0.67], [8.45, 6.98, 9.25], [5.39, 0.71, 10.42], [8.49, 2.64, 12.09], [6.99, 7.96, 1.33], [6.43, 4.96, 8.06], [10.88, 1.65, 10.54], [1.19, 9.24, 8.88], [2.96, 0.33, 2.4], [11.4, 1.42, 5.04], [12.1, 4.1, 12.07], [11.32, 10.83, 10.43], [10.09, 8.57, 11.91], [3.88, 11.82, 5.3], [3.7, 2.53, 4.58], [11.67, 3.08, 7.34], [0.92, 5.83, 9.42], [2.95, 2.41, 12.06], [9.32, 5.28, 6.72], [1.08, 2.7, 2.84], [0.15, 11.32, 3.23], [4.93, 6.84, 3.34], [9.14, 5.68, 12.02], [5.23, 1.98, 7.3], [3.84, 9.49, 10.41], [6.94, 9.61, 10.96], [3.74, 7.83, 0.75], [7.84, 2.5, 9.13], [6.45, 4.02, 4.85], [8.48, 2.18, 6.07], [6.1, 8.59, 8.14]]}}, "density": {"method": "The volume that VASP's r²SCAN gave after the learned potential's quench.", "known_error": "Against 31 measured amorphous metals it was 3% high on average, and its root-mean-square error in a change was 9%.", "g_per_cm3": 6.54}, "resistivity": {"method": "Calculated by the Kubo–Greenwood formula, in r²SCAN without spin, by our plane-wave PAW DFT code, at 500 eV on a shifted 3×3×3 mesh. The formula's delta function is broadened to a half-width of 0.1 eV at 1/e of its height. The conductivity is averaged over the axes. The structure is VASP's relaxed one, with no thermal motion, so the temperature enters only by the Fermi function. Spin–orbit coupling, localisation beyond the cell, and a real sample's impurities, voids and surfaces are left out.", "known_error": "It narrowly missed our bar on 93 measured amorphous metals with under 40% of Mn, Fe and Co. It was about 10% low on average, and the root-mean-square error of the logarithm was 26% (32% among films), against 53% for one constant. By a split made afterwards, the 71 that are based on transition metals give 21% against 28%, with 83% of clearly different pairs in the right order, where our bar is 85%. All ten that measure over 300 µΩ cm came out at 0.4 to 0.7 of that. Only one of the 93 held nitrogen, and none was a boride or phosphide of an early transition metal.", "cautions": ["Some of these results are doubtful; see the notes after them."], "at_300_k_microohm_cm": 168.0, "at_other_broadenings_microohm_cm": {"0.05 eV": 175.0, "0.2 eV": 161.0, "0.4 eV": 152.0}, "notes_on_the_results": {"cautions": ["In this cell, the program found no broadening at which the conductivity is level at 300 K.", "Among the checked alloys that were calculated at 100 to 200 µΩ cm, one constant did as well as this method (22%), so a small difference from another such alloy may not be real."]}}, "density_of_states": {"method": "Our sums over the same levels, in r²SCAN without spin, by our plane-wave PAW DFT code, each broadened by exp(−x²/s²) with s = 0.15 eV, and counting both spins.", "known_error": "It wasn't checked against measurements. A measured Sommerfeld coefficient is larger than the bare one, by the electrons' coupling to vibrations and spins.", "at_the_fermi_level_per_ev_and_atom": 0.85}, "run_times": ["r²SCAN ground state and Kubo–Greenwood sums in our DFT code (97 atoms): 284 s on 16 vCPUs (AMD EPYC)."]}